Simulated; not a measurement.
{"formula": "Y2CuInS4", "space_group": "Cmcm", "property": "relaxed structure and formation energy", "method": {"name": "r²SCAN", "program": "dft", "known_error": "On compounds other than oxides and halides in our tests, it missed measured formation enthalpies by 0.06 eV per atom and volumes by 1.6% on average. Its competing phases and elements may have used any of our builds. Put on one zero, their energies agreed within 0.13 meV per atom in nine of ten, but about one magnetic run in fifty ended in another state."}, "notes": ["A learned potential took the relaxation's first steps, and DFT finished it. No distortion of lower symmetry was looked for, except any that an order of spins or orbitals brings, so the crystal may be unstable against one.", "The hull is built from a list of measured and predicted phases of these elements, in the same method. Most of those were relaxed by a learned potential and then loosely by DFT, which in a few left the potential's cell as it was.", "In our tests the cohesive energies of 22 transition metals missed by 0.4 eV per atom on average, and a compound carries its elements' errors in proportion.", "A label such as S1 counts that element's sites, in the structure's order.", "Our list of phases has no other structure of this formula, so none was compared.", "r²SCAN puts Cu's and Ag's filled d levels too high, so such a compound's gap is typically 0.6 to 1.1 eV too narrow, and can close."], "structure": {"cell": {"a": 3.938, "b": 13.496, "c": 13.704}, "sites": [["Y", "8f", 0, 0.3655, 0.0621], ["Cu", "4c", 0, 0.8344, 0.25], ["In", "4c", 0, 0.1043, 0.25], ["S", "4a", 0, 0, 0], ["S", "4c", 0, 0.4297, 0.25], ["S", "8f", 0, 0.2631, 0.6112]], "relaxed_in": "r²SCAN", "before_relaxation": {"source": "a calculated one from the Alexandria database", "space_group": "Cmcm", "cell": {"a": 3.948, "b": 13.559, "c": 13.767}, "sites": [["Y", "8f", 0, 0.3659, 0.0627], ["Cu", "4c", 0, 0.8348, 0.25], ["In", "4c", 0, 0.1065, 0.25], ["S", "4a", 0, 0, 0], ["S", "4c", 0, 0.4308, 0.25], ["S", "8f", 0, 0.263, 0.6109]]}}, "values": {"formation_energy_eV_per_atom": -1.632, "energy_above_hull_meV_per_atom": 50, "cohesive_energy_eV_per_atom": 4.93, "band_gap_eV": 0.84, "gap_is_direct": false, "least_direct_gap_eV": 1.25, "density_g_per_cm3": 4.42, "volume_Å3_per_atom": 22.76, "magnetic_order": "none", "dimensions_of_bonding": 3, "is_polar": false, "nearest_neighbours_Å": {"Cu–S": 2.31, "Y–S": 2.71, "In–S": 3.07}, "neighbours": {"Y": "6 S at 2.71 to 2.81 Å and 2 Cu at 3.27 Å [YS₆ octahedron, angles 84 to 95°]", "Cu": "4 S (2 at 2.31 and 2 at 2.35 Å) and 4 Y at 3.27 Å [CuS₄ tetrahedron]", "In": "6 S (2 at 3.07 and 4 at 3.27 Å) [distorted InS₆ trigonal prism; 2 more S at 3.70 Å]", "S1": "4 Y at 2.81 Å", "S2": "2 Cu at 2.35 Å (114° apart), 2 Y at 2.72 Å and 2 In at 3.07 Å", "S3": "1 Cu at 2.31 Å, 3 Y (2 at 2.71 and 1 at 2.75 Å) and 2 In at 3.27 Å"}, "shortest_distances_of_other_pairs_Å": {"Cu–In": 3.64, "Y–Y": 3.94, "Cu–Cu": 3.94, "In–In": 3.94}, "lowest_mixture_of_other_formulas": [{"formula": "Y2S3", "space_group": "Ia-3", "share_of_atoms": 0.625, "formation_energy_eV_per_atom": -2.408, "structure_is_by_analogy": true}, {"formula": "InS", "space_group": "P6_3/mmc", "share_of_atoms": 0.25, "formation_energy_eV_per_atom": -0.707, "structure_is_by_analogy": true}, {"formula": "Cu", "share_of_atoms": 0.125}], "energy_above_that_mixture_meV_per_atom": 50}, "notes_on_the_results": {"notes": ["Through its 6 S, Y shares edges with 5 Y, 2 Cu and 1 In, and corners with 3 Y (Y–S–Y 143 to 180°), 1 Cu and 6 In. Through its 4 S, Cu shares edges with 4 Y and 3 In, and corners with 2 Y, 2 Cu (Cu–S–Cu 114°) and 2 In. Through its 6 S, In shares faces with 2 In, edges with 2 Y and 3 Cu, and corners with 12 Y and 2 Cu.", "The formation energy is relative to hcp Y (ferromagnetic in r²SCAN, unlike the real metal; the moments lower that metal by about 40 meV per Y atom), fcc Cu, tetragonal In and orthorhombic S₈.", "The Y₂S₃ in the mixture lies 9 meV per atom below a measured form, which is in space group P2_1/m (COD 4030479).", "The InS in the mixture lies 5 meV per atom below a measured form, which is in space group Pnnm (COD 1540925).", "No moments survive from a start with parallel spins.", "The band gap is indirect, from Γ to the zone-boundary point k = (0, 1, 0). The least direct gap lies at a point near k = (0, 0.75, 0). Here k is in the reciprocal axes of the conventional cell."]}, "run_times": {"relaxation_and_ground_state": ["The learned potential PET-MAD, first guess at the structure, which DFT may not use (16 atoms): 11 s on 4 vCPUs (AMD EPYC).", "r²SCAN single point, 2 runs (16 atoms): 31 s (24 k-points, spin-polarised) and 47 s (160 k-points) on 4 vCPUs (AMD EPYC).", "r²SCAN relaxation, 2 runs (16 atoms): 15 s (180 k-points, 2 steps) and 21 s (80 k-points, 7 steps) on 16 vCPUs (AMD EPYC).", "r²SCAN single point with band energies (16 atoms, 80 k-points, bands at 84 k-points): 18 s on 16 vCPUs (AMD EPYC).", "r²SCAN single point with band energies (16 atoms, 80 k-points, bands at 15 k-points): 23 s on 4 vCPUs (AMD EPYC).", "Together these used 22 vCPU-minutes."]}}